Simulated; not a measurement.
{"formula": "Cs2ThI6", "space_group": "Fm-3m", "property": "effective masses", "method": {"name": "r²SCAN+rVV10 without spin–orbit coupling or phonons, as the bare bands' conductivity masses, averaged over each edge's carriers at 300 K", "program": "The DFT code and BoltzTraP2 26.3.1"}, "notes": ["The distance to the next band is the least at one k-point, among the states within 0.1 eV of the edge.", "Spin–orbit coupling splits a degenerate valence top, and in our tests on nine cubic crystals made the holes' density-of-states mass 1.8 times lighter.", "In reality an actinide's 5f bands are much changed by spin–orbit coupling and by correlation, which are left out, so the figures for any edge that is made of them are only a rough guide.", "The remaining notes are on the crystal's structure and ground state.", "The gap of a halide in r²SCAN+rVV10 is typically 25 to 35% too narrow, by our tests.", "With spin–orbit coupling a gap in r²SCAN+rVV10 is usually too narrow, so it needn't be nearer the real one than the gap without."], "caution": "Some of these results are doubtful; see the notes after them.", "structure": {"cell": {"a": 11.944}, "sites": [["Cs", "8c", 0.25, 0.25, 0.25], ["Th", "4a", 0, 0, 0], ["I", "24e", 0.256, 0, 0]], "relaxed_in": "r²SCAN+rVV10", "starting_structure": "a calculated one from the Open Quantum Materials Database"}, "values": {"electron_mass_mₑ": 3.6, "electron_density_of_states_mass_mₑ": 6.4, "effective_density_of_conduction_states_at_300_K_per_cm3": 4.1e+20, "conduction_bottom_at": "Γ", "distance_to_the_next_conduction_band_eV": 0.0, "hole_mass_mₑ": 1.2, "hole_density_of_states_mass_mₑ": 4.9, "effective_density_of_valence_states_at_300_K_per_cm3": 2.7e+20, "valence_top_at": "Γ", "distance_to_the_next_valence_band_eV": 0.0}, "ground_state": {"method": "r²SCAN+rVV10", "program": "dft", "energy_above_hull_meV_per_atom": 0, "magnetic_order": "none"}, "notes_on_the_results": {"notes": ["Three bands meet at the conduction bottom, to within 5 meV.", "Three bands meet at the valence top, to within 5 meV."], "on_the_method": {"known_error": "We have no test on bands as narrow as its electrons', whose masses depend strongly on the functional, and whose real carriers often hop as small polarons."}}, "run_times": {"this_property": ["r²SCAN+rVV10 single point with band energies, 2 runs (9 atoms, 3×3×3 k-mesh): 13 s (bands at 1 k-point) and 14 s (bands at 10 k-points) on 4 vCPUs (Intel Xeon).", "r²SCAN+rVV10 single point with band energies, 5 runs (9 atoms, 3×3×3 k-mesh): from 10 s (bands at 61 k-points) to 34 s (bands at 320 k-points) on 16 vCPUs (Intel Xeon), summing to 1.9 min.", "BoltzTraP2, band interpolation and Boltzmann transport (9 atoms, 16 bands, 259 irreducible k-points): 9 s on 4 vCPUs (AMD EPYC).", "Together these used 33 vCPU-minutes."]}}